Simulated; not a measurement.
{"step": "NH* + O* → OH* + N*", "face": "η₂-CuAl(001)", "about": "Part of a network of reactions for the thermal atomic layer deposition of CuAl on itself. The slab was cut from the crystal at rev-vdW-DF2's lattice (a = 12.064, b = 4.085, c = 6.914 Å), and is 11.3 Å thick, with its lowest 70% of atoms held and Al and Cu outermost. That cell is monoclinic, with β = 124.9°. In rev-vdW-DF2 it had the lowest surface energy of 43 endings of 6 low-index faces that aren't polar, each in its smallest cell, at chemical potentials midway between those of the film's equilibria with its two neighbouring solids. In rev-vdW-DF2's tests of this slab with Cl, CO and an adatom, a finer k-mesh than the energies' moved an energy of adsorption by up to 0.02 eV (1.6%), a wider cell (where the site was the same) by 0.01 eV (1.1%), and more held layers by 0.05 eV (3.6%), where the percentages are of those energies' mean size. The film is taken to be this form of the crystal, though it may grow in another, or be amorphous.", "method": "Plane-wave PAW DFT in our DFT code. rev-vdW-DF2 made the structures and vibrations, from starts that learned potentials proposed, and r²SCAN+rVV10, optB88-vdW and RPBE are single points on those structures. optB88-vdW is close kin to rev-vdW-DF2, so their agreement shows little, and RPBE has no dispersion, so it binds large fragments too weakly. A star marks what is adsorbed. Each fragment is alone in its cell on a clean face, where a film that grows is crowded and rough. Energies are electronic, with no zero-point energy unless they say so. The slab is Al60Cu55, with its lowest 80 atoms held, in a cell of 1.23 nm² by 27.5 Å, with a dipole correction. Its k-mesh is 2×2 shifted for structures and 3×3 shifted for energies, which are extrapolated from a Gaussian smearing of 0.2 eV. Each energy had a search for lower electronic states. rev-vdW-DF2's also tested for a magnet, and the other methods have spin only where it found one. Wavenumbers are with the slab held still, so by the reduced mass the stretch of a bond to one of its atoms is too low, by up to about half where that atom is much the lighter. Reactants and products are each at their lowest found, and apart, from runs that aren't among those timed here. Atoms count as bonded within 1.22 times the sum of their covalent radii plus 0.1 Å, and hollows of different stacking aren't told apart.", "search": "The learned potential PET-MAD began 18 scans and 40 guesses with the bonds half made, and refined the lowest, which it also tried at 24 other places. Another learned potential climbed from 32 copies of the lowest tops. DFT tried 2 of the lowest paths, and a lower one may exist. Moves between sites and conformers are taken to be faster than the step. One calculator jumped between all these structures, which is the likely cause of any warning on its trajectory's energy.", "known_errors": ["Against 15 barriers of small molecules on Ru, Rh, Ir and NiAl, derived from measurements (three are those of functionals that match molecular beams, one of them RPBE), the mean absolute error was 0.41 eV (46% of the mean size) in rev-vdW-DF2, 0.50 (55%) in r²SCAN+rVV10, 0.35 (39%) in optB88-vdW and 0.16 (18%) in RPBE. On average rev-vdW-DF2 put the 7 from the gas 0.56 eV (77%) too low, the 5 splittings on the surface 0.29 eV (31%) too low and the 3 recombinations 0.28 eV (22%) too high. In rev-vdW-DF2, 29 differences between them of over 0.2 eV (0.87 on average) were 58% off, and 86% had the right sign. So rev-vdW-DF2 missed our pass mark (0.2 eV and 25%, with differences under 50% off and 85% right in sign). RPBE met it. Trends between faces are barely tested. No measured case had a halogen, a precursor or a large ligand, or was on Mo or a silicide.", "A random 162 steps were searched again on PET-MAD alone, about three times as hard and from another seed. In rev-vdW-DF2 its top was over 0.1 eV lower (about 14% of a typical barrier) in 24, and that much higher in 11. Only 10 of the lower ones were converged saddles that lead to the products, and those were at most 0.5 eV lower.", "As a test of the program alone, VASP made r²SCAN+rVV10 single points on the same structures for 1099 steps of smaller fragments without spin. Its barriers differed from our DFT code's by a mean 0.004 eV (0.6% of their mean size), and by at most 0.03."], "outcome": "The top is a saddle that was converged on DFT's forces, with a negative curvature along its mode. DFT relaxations from its two sides gave the structures before and after it. Those could stop at 0.05 eV/Å, so either may be a shelf and no true minimum.", "top_above_the_reactants_eV": {"rev-vdW-DF2": 1.4, "r²SCAN+rVV10": 1.24, "optB88-vdW": 1.55, "RPBE": 1.54, "range": "0.31 eV, 22% of their mean size (0.31 eV without RPBE)"}, "reaction_energy_eV": {"rev-vdW-DF2": 0.57, "r²SCAN+rVV10": 0.33, "optB88-vdW": 0.69, "RPBE": 0.61, "range": "0.36 eV, 65% of their mean size (0.36 eV without RPBE)", "signs": "agree"}, "rates": {"about": "By transition-state theory, at kT/h over the highest in free energy of the top and the two sides, with no tunnelling, diffusion or count of equivalent paths. Where two fragments meet, a constant is per site, and is to be multiplied by both coverages. The adsorbate's atoms vibrate harmonically on a rigid slab, with imaginary modes and those under 50 cm⁻¹ raised to that, which understates the entropy of what is loosely bound.", "°C": [200, 300, 400], "forward": {"rev-vdW-DF2_zero_point_change_to_the_top_eV": -0.1, "rev-vdW-DF2_prefactor_over_the_top_at_300_°C_per_s": "2.9e+12", "log10_rate_constant_per_s": {"rev-vdW-DF2": [-1.4, 1.0, 2.7], "r²SCAN+rVV10": [0.2, 2.4, 3.9], "optB88-vdW": [-3.0, -0.3, 1.6], "RPBE": [-2.9, -0.2, 1.7], "range": [3.2, 2.7, 2.3], "range_without_RPBE": [3.2, 2.7, 2.3]}}, "backward": {"rev-vdW-DF2_zero_point_change_to_the_top_eV": -0.11, "rev-vdW-DF2_prefactor_over_the_top_at_300_°C_per_s": "3.2e+12", "log10_rate_constant_per_s": {"rev-vdW-DF2": [4.8, 6.2, 7.1], "r²SCAN+rVV10": [3.9, 5.4, 6.5], "optB88-vdW": [4.6, 5.9, 6.9], "RPBE": [3.8, 5.3, 6.4], "range": [1.0, 0.9, 0.7], "range_without_RPBE": [0.9, 0.8, 0.6]}}}, "in_rev-vdW-DF2": {"apart": {"NH*": "N to 2 Al", "O*": "O to 2 Al", "N*": "N to 2 Al and 2 Cu", "OH*": "O to 2 Al"}, "along_the_path": {"before": {"eV_against_the_top_on_the_structures_mesh": -1.26, "parting_N1–H2_Å": 1.02, "forming_H2–O3_Å": 4.21, "bonded": "N to 2 Al; O to 2 Al"}, "top": {"eV_against_the_top_on_the_structures_mesh": 0.0, "parting_N1–H2_Å": 1.34, "forming_H2–O3_Å": 1.18, "bonded": "N to 2 Al and 1 Cu; O to 1 Al and 1 Cu"}, "after": {"eV_against_the_top_on_the_structures_mesh": -0.18, "parting_N1–H2_Å": 2.05, "forming_H2–O3_Å": 0.99, "bonded": "N to 2 Al and 2 Cu; O to 1 Al"}}, "at_the_top": {"bonds_to_the_slab_Å": {"N1–Al(s)": [1.84, 1.84], "N1–Cu(s)": [2.27], "O3–Al(s)": [1.75], "O3–Cu(s)": [2.07]}, "own_bonds_Å": {"N1–H2": 1.34, "H2–O3": 1.18}, "bader_charge_e": -2.73, "bader_charges_e": {"N1": -1.9, "H2": 0.53, "O3": -1.36}, "work_function_eV": {"clean": 4.09, "with_it": 4.47}, "d_band_centre_of_the_bonded_atoms_when_clean_eV": -3.59, "largest_move_of_a_slab_atom_Å": 0.47, "wavenumbers_cm-1": "1047i 202 275 312 588 642 690 1290 1325", "structure_Å": "N1 0.00 0.00 0.78; H2 0.40 -1.16 1.32; O3 0.68 -2.30 1.43; Cu(s) 0.33 -0.92 -1.26; Al(s) 1.36 1.07 0.15; Al(s) -1.71 -0.34 0.22; Cu(s) -0.77 -2.88 0.07; Al(s) 1.83 -2.67 0.16"}}, "run_times": ["a search for a fragment's poses with the learned potential PET-MAD (117 atoms): 193 s on 16 vCPUs (Intel Xeon).", "a search for a step's saddles with the learned potential PET-MAD (118 atoms): 692 s on 16 vCPUs (AMD EPYC).", "rev-vdW-DF2 search for a saddle and its ends in our DFT code, with the learned potential PET-MAD choosing the steps (118 atoms): 1,124 s on 16 vCPUs (AMD EPYC).", "rev-vdW-DF2 relaxation of a slab in our DFT code (115 atoms): 109 s on 16 vCPUs (Intel Xeon).", "rev-vdW-DF2 single point on a slab in our DFT code, with a search for lower electronic states, 3 runs (115 to 118 atoms): 61 to 992 s each on 16 vCPUs (Intel Xeon).", "r²SCAN+rVV10 single point on a slab in our DFT code, with a search for lower electronic states, 2 runs (115 to 118 atoms): 171 to 310 s each on 16 vCPUs (AMD EPYC).", "optB88-vdW single point on a slab in our DFT code, with a search for lower electronic states, 2 runs (115 to 118 atoms): 63 to 266 s each on 16 vCPUs (AMD EPYC, Intel Xeon).", "RPBE single point on a slab in our DFT code, with a search for lower electronic states, 2 runs (115 to 118 atoms): 43 to 54 s each on 16 vCPUs (AMD EPYC).", "searches for saddles and their ends with a learned potential, and not DFT (118 atoms): 25 s on one shared H100.", "rev-vdW-DF2 force constants of an adsorbate by finite differences in our DFT code (118 atoms): 822 s on 16 vCPUs (Intel Xeon)."]}